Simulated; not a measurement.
{"formula": "Mn2GaCr3Se8", "space_group": "R-3m", "property": "magnetocrystalline anisotropy and orbital moments", "method": {"name": "r²SCAN with spin–orbit coupling, in the projected form, by second variation, without the spins' canting", "program": "dft", "known_error": "On insulators with first-row d³ or high-spin d⁵ ions in our tests, it missed the measured anisotropy by up to 0.35 meV per magnetic atom. On eight of those in the DFT code, second variation missed by up to 0.13 meV, which was half of that crystal's measured value, and gave the wrong sign for one with a tiny anisotropy. r²SCAN has no unique form for spins that can tilt. On 60 random magnets with small cells, in the DFT code but with older PAW data and coarser k-meshes, the spin–orbit part in its multicollinear form, which we trust less, differed from the projected form's by a median of 21%, and had the other sign for 6."}, "notes": ["In the calculated order, spins are parallel out to 4.42 Å, and opposed in all of the Cr–Mn pairs at 4.44 Å and in none of the Mn–Mn pairs at 4.60 Å. The real crystal's pattern can be another.", "The anisotropy is for 0 K, and includes the dipolar energy. We haven't tested the orbital moments against measurements.", "An element's sites are numbered as they come in the structure.", "The remaining notes are on the crystal's structure and ground state.", "r²SCAN can choose the wrong magnetic order, or give one to a crystal that really has none."], "caution": "Some of these results are doubtful; see the notes after them.", "values": {"anisotropy_constant_MJ_per_m3": -0.16, "anisotropy_energy_meV_per_magnetic_atom": -0.06, "easy_plane_at_right_angles_to": "c", "direction_is_clear_of_the_known_error": false, "orbital_moments_μB": {"spins along c": {"Mn": 0.013, "Cr": -0.003, "Se1": 0.005, "Se2": 0.003}, "spins along a": {"Mn": 0.012, "Cr": -0.003, "Se1": 0.003, "Se2": 0.004}}}, "structure": {"cell": {"a": 7.552, "c": 18.51}, "sites": [["Mn", "6c", 0, 0, 0.3757], ["Ga", "3a", 0, 0, 0], ["Cr", "9d", 0.5, 0, 0.5], ["Se", "6c", 0, 0, 0.2387], ["Se", "18h", 0.1536, 0.8464, 0.0881]], "relaxed_in": "r²SCAN", "starting_structure": "a calculated one, made by putting other elements into a structure from the Materials Project or the Crystallography Open Database and relaxing it with the learned potential PET-OMat"}, "ground_state": {"method": "r²SCAN", "program": "dft", "energy_above_hull_meV_per_atom": 32, "magnetic_order": "antiferromagnetic"}, "notes_on_the_results": {"notes": ["Spin–orbit coupling is added to the collinear state by second variation. In r²SCAN the spin moments within atomic spheres are Mn ±4.22, Cr ±2.96, Se1 ±0.10, Se2 ±0.06 μB. The magnetic atoms are taken to be those of Mn and Cr. Without spin–orbit coupling, and on a rough k-mesh, the gap is about 0.6 eV.", "The spins come out lying in the plane at right angles to c. Along c they cost 0.060 meV per magnetic atom more, so K = −0.158 MJ/m³, to within about 0.007 from the k-points and their smearing. In our tests on insulators semilocal functionals have missed by as much as this K, so which direction is easiest is in some doubt.", "In meV per magnetic atom, the energy along a less that along c is made of −0.003 from spin–orbit coupling in second variation and −0.057 from the dipolar fields between the atoms (without a sample's shape). Half the change in each element's spin–orbit energy is Mn +0.008, Ga −0.003, Cr +0.004, Se −0.010. That splits what two elements cause together equally between them, and would add up to the first part if second order were exact.", "Orbital moments are means over a site's atoms, projected on orthogonalised (Löwdin) atomic orbitals, in second variation, and positive where parallel to the atom's spin.", "The dipolar part is summed over the spin density of the run without spin–orbit coupling. It leaves out each atom's field on itself, taking an atom to be all the points that lie nearest to it.", "In its projected form, r²SCAN sees the spin density only along the direction that is being tested, so a tilt of the spins away from that direction has no exchange field. Symmetry lets the spins cant when they lie along some of these directions. The projected form leaves out the energy of that canting, which can exceed the whole anisotropy, and reverse its sign. Second variation in the multicollinear form, which includes canting but can also give an ion a false anisotropy, above all one of spin ½, would make the whole energy along a less that along c −0.055 meV per magnetic atom, in place of −0.060.", "The finest k-mesh has 288 points, with a smearing of 0.05 eV. The directions are compared by their free energies at that smearing. The PAW data and the cutoff, of 528 eV, are the defaults of the DFT code.", "The remaining notes are on the crystal's structure and ground state.", "Without a U, the gap in r²SCAN of a compound with moments on an open d shell can be several times too narrow."]}, "run_times": {"this_property": ["r²SCAN single point (28 atoms, 36 k-points, spin-polarised): 28 s on 8 vCPUs (Intel Xeon).", "NumPy and SciPy, dipolar sum over the spin density: 20 s on 8 vCPUs (Intel Xeon).", "r²SCAN single point with force-theorem magnetic anisotropy, continued from the converged state, 3 runs (28 atoms, 36 k-points, spin-polarised): from 90 s to 4.8 min (288-point k-mesh for the non-self-consistent bands) on 8 vCPUs (Intel Xeon), summing to 11 min.", "Together these used 93 vCPU-minutes."]}}